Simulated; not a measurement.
{"formula": "La2Rh5Zn2Bi", "space_group": "P4/mbm", "property": "Bader charges", "method": {"name": "r²SCAN, with Bader's analysis of the density", "program": "our DFT code", "known_error": "In our tests on over 100 crystals, our DFT code's and VASP's mean charges of an element differed by 0.01 e in the median, and by about 0.3 e at most, in perchlorates, where our DFT code's match a calculation with all the electrons."}, "notes": ["A Bader charge is not an oxidation state: in a salt it's usually smaller, and in an alloy it also counts how the atoms share the space.", "Our own script averages the atoms' charges, and gives any maximum of the density on a bond between two like atoms of a non-metal or metalloid to those atoms.", "Electrons between the atoms, as in an electride, count as an atom's unless the density has a maximum there.", "The values leave out spin–orbit coupling."], "structure": {"cell": {"a": 9.86, "c": 3.744}, "sites": [["La", "4g", 0.1772, 0.6772, 0], ["Rh", "2c", 0, 0.5, 0.5], ["Rh", "8j", 0.0691, 0.2143, 0.5], ["Zn", "4g", 0.381, 0.881, 0], ["Bi", "2a", 0, 0, 0]], "relaxed_in": "r²SCAN", "starting_structure": "a calculated one from the Alexandria database"}, "values": {"mean_charges_e": {"La": 1.49, "Rh": -0.67, "Zn": 0.14, "Bi": 0.12}, "mean_basin_volumes_Å3": {"La": 19.6, "Rh": 19.3, "Zn": 11.8, "Bi": 22.7}}, "ground_state": {"method": "r²SCAN", "program": "our DFT code", "energy_above_hull_meV_per_atom": 58, "magnetic_order": "none"}, "run_times": {"this_property": ["Our DFT code, r²SCAN single point with Bader charges (20 atoms, 252 k-points): 15 s on 16 vCPUs (AMD EPYC)."]}}